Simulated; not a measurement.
{"formula": "RbKVSe2S", "space_group": "C2/m", "property": "orbital make-up of the electronic states", "method": {"name": "r²SCAN+rVV10, with Löwdin's projections of the states", "program": "our DFT code", "known_error": "In our tests on 61 crystals, our DFT code and VASP agreed within 0.05 eV on a centre and 1 point on a share nine times in ten, but another choice of orbitals often changes a share by 10 to 60% of itself, and typically moves a centre by 0.1 eV, or by 0.3 for an early metal's d and 0.7 for a metal's p."}, "notes": ["Our DFT code projects the states on free atoms' orbitals, made orthogonal by Löwdin's method, and our own script averages over energy, so counts and shares are approximate.", "A shell's centre is the mean energy of the middle 80% of its filled states, over all its element's atoms, and its marks are the means around their 10% and 90% points. Its count includes its share of the bonds, so a formally empty shell has one too.", "Energies are from the valence-band top, and states are counted down to −17 eV. A shell may have gaps between its marks, so its centre is a mean and needn't be a level. Weight in a distant band can pull a mark far out, and the centre too.", "The shares of the highest filled and the lowest empty state are means over any states that are degenerate with them. Those within 0.3 eV can differ, since a flatter band nearby can outweigh that state.", "The rest of the states lies in shells that aren't named, such as most elements' outer s, or in no orbital, as between the atoms. Most metals' empty p shells aren't projected on, so their neighbours' counts and shares take in part of that weight.", "These states are calculated without spin–orbit coupling, which would split Rb 4p and Se 4p."], "caution": "The crystal's structure or ground state is in some doubt; see the notes after the results.", "structure": {"cell": {"a": 13.487, "b": 6.935, "c": 9.78, "beta": 127.4}, "sites": [["Rb", "4i", 0.212, 0, 0.8233], ["K", "4i", 0.4159, 0, 0.6483], ["V", "4i", 0.1068, 0, 0.1656], ["Se", "4i", 0.1078, 0, 0.3986], ["Se", "4i", 0.3031, 0, 0.2393], ["S", "4g", 0, 0.2536, 0]], "relaxed_in": "r²SCAN+rVV10", "starting_structure": "a calculated one from the Open Quantum Materials Database"}, "values": {"filled_shells": {"Rb 4p": {"electrons_per_atom": 6.0, "centre_eV": -11.1, "lower_mark_eV": -11.3, "upper_mark_eV": -11.0}, "K 3p": {"electrons_per_atom": 6.0, "centre_eV": -13.91, "lower_mark_eV": -14.0, "upper_mark_eV": -13.7}, "V 3d": {"electrons_per_atom": 3.8, "centre_eV": -2.43, "lower_mark_eV": -5.3, "upper_mark_eV": -0.1}, "Se 4p": {"electrons_per_atom": 4.9, "centre_eV": -2.18, "lower_mark_eV": -3.1, "upper_mark_eV": -1.2}, "S 3p": {"electrons_per_atom": 4.7, "centre_eV": -3.4, "lower_mark_eV": -4.4, "upper_mark_eV": -1.7}}, "shares_within_0.3_eV_of_the_valence_band_top_percent": {"V 3d": 81, "Se 4p": 7, "S 3p": 5, "the rest": 7}, "shares_within_0.3_eV_of_the_conduction_band_bottom_percent": {"V 3d": 74, "Se 4p": 22, "the rest": 4}, "shares_of_the_highest_filled_state_percent": {"V 3d": 81, "S 3p": 6, "Se 4p": 6, "the rest": 7}, "shares_of_the_lowest_empty_state_percent": {"V 3d": 75, "Se 4p": 19, "the rest": 6}}, "ground_state": {"method": "r²SCAN+rVV10", "program": "our DFT code", "energy_above_hull_meV_per_atom": 2, "magnetic_order": "none"}, "notes_on_the_results": {"notes": ["The highest energy at which Rb 4p holds most of the states is −10.97 eV, and the next band begins 6.25 eV above that. The highest energy at which K 3p holds most of the states is −13.82 eV, and the next band begins 0.40 eV above that.", "The remaining notes are on the crystal's structure and ground state.", "The crystal's relaxation began in space group P-1 with 12 atoms in the primitive cell, and ended within 0.03 Å of the higher symmetry of space group C2/m.", "At its size, the gap in r²SCAN+rVV10 is typically 20 to 40% too narrow, by our tests, and can be under half the real one."]}, "run_times": {"this_property": ["Our DFT code, r²SCAN+rVV10 single point with density of states (12 atoms, 100 k-points, 630-point k-mesh for the density of states): 56 s on 16 vCPUs (AMD EPYC)."]}}